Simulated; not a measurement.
{"formula": "Bi3GaSe6", "space_group": "Cmc2_1", "property": "band gap under pressure", "method": {"name": "r²SCAN+rVV10, from cells of slightly less and more volume with the shape and atoms relaxed, at 0 K", "program": "dft", "known_error": "In our tests of r²SCAN on nine mostly stiff crystals without moments, the gap's dE/d ln V was on average 1.0 eV from the measured one and its dE/dP 7 meV per GPa, though a soft crystal's error per GPa can be many times that."}, "notes": ["The slopes leave out spin–orbit coupling, which can change them.", "The remaining notes are on the crystal's structure and ground state.", "Without spin–orbit coupling, the gap in r²SCAN+rVV10 of a compound of Pb, Bi or Po can be far wider than the real one, as it is in PbTe and Bi₂Te₃.", "With spin–orbit coupling a gap in r²SCAN+rVV10 is usually too narrow, so it needn't be nearer the real one than the gap without."], "caution": "The crystal's structure or ground state is in some doubt; see the notes after the results.", "structure": {"cell": {"a": 11.461, "b": 14.16, "c": 6.835}, "sites": [["Bi", "4a", 0, 0.0991, 0], ["Bi", "8b", 0.1847, 0.3983, 0.0985], ["Ga", "4a", 0, 0.3018, 0.6355], ["Se", "4a", 0, 0.279, 0.2915], ["Se", "4a", 0, 0.457, 0.7812], ["Se", "8b", 0.1624, 0.0324, 0.3011], ["Se", "8b", 0.1654, 0.2338, 0.8074]], "relaxed_in": "r²SCAN+rVV10", "starting_structure": "a calculated one from the Alexandria database"}, "values": {"gap_slope_with_pressure_meV_per_GPa": 23.3, "gap_slope_with_log_volume_eV": -1.18, "least_direct_gap_slope_with_log_volume_eV": -2.91, "hydrostatic_bulk_modulus_GPa": 50.9}, "ground_state": {"method": "r²SCAN+rVV10", "program": "dft", "energy_above_hull_meV_per_atom": 62, "band_gap_eV": 1.12, "band_gap_with_spin_orbit_eV": 0.86, "magnetic_order": "none"}, "notes_on_the_results": {"notes": ["With 2% less and more volume (steps of 0.02 in ln V), and the shape and atoms relaxed, the pressure changes by +1.07 and −0.96 GPa, which is a bulk modulus of 50.9 GPa. Each 1% of volume changes a by 0.29%, b by 0.45% and c by 0.27%.", "The r²SCAN+rVV10 gap changes by +26 meV when squeezed and by −21 meV when stretched, so dE/d ln V is −1.18 eV and dE/dP is 23.3 meV per GPa.", "The least direct gap changes by +56 meV when squeezed and by −60 meV when stretched, so its dE/d ln V is −2.91 eV and its dE/dP is 57.2 meV per GPa.", "The remaining notes are on the crystal's structure and ground state.", "The ground state's band edges weren't searched for again with spin–orbit coupling, so its gap with that may be too wide."]}, "run_times": {"this_property": ["r²SCAN+rVV10 relaxation in a fixed cell, 6 runs (20 atoms, 80 k-points): from 75 s (5 steps) to 2.2 min (7 steps) on 16 vCPUs (Intel Xeon), summing to 9.1 min.", "r²SCAN+rVV10 single point with band energies, 3 runs (20 atoms, 16 k-points, bands at 25 k-points): 18 to 23 s each on 16 vCPUs (Intel Xeon), summing to 59 s.", "Together these used 2.7 vCPU-hours."]}}